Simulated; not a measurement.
{"formula": "Co3Al2Si3O12", "space_group": "Ia-3d", "property": "the elastic constants, and the bulk, shear and Young's moduli", "method": {"name": "small strains, starting from the crystal as relaxed in revPBE+D3", "program": "our DFT code", "run_in": "revPBE+D3", "as_run": ["Our DFT code strained the relaxed crystal, in revPBE+D3."], "in_general": "The cell is strained slightly along each independent direction, its atoms are relaxed, and the elastic constants are read from the stresses, in the ground state's own method and magnetic order. The moduli are Hill's means for a dense polycrystal at 0 K. They say how a perfect crystal gives at first, and nothing of when it yields or breaks. Our DFT code, VASP or ABINIT gives the forces and stresses, and our own scripts fit the constants to them. Outside our DFT code they also relax the atoms, and they correct VASP's stress for its cutoff."}, "notes": ["Our DFT code strained the relaxed crystal, in revPBE+D3."], "caution": "Some of these results are doubtful; see the notes after them.", "structure": {"cell": {"a": 11.472}, "sites": [["Co", "24c", 0.125, 0, 0.25], ["Al", "16a", 0, 0, 0], ["Si", "24d", 0.375, 0, 0.25], ["O", "96h", 0.0337, 0.0528, 0.6526]], "relaxed_in": "revPBE+D3", "starting_structure": "a measured one from the Crystallography Open Database"}, "values": {"bulk_modulus_in_GPa": 172, "shear_modulus_in_GPa": 88, "Young's_modulus_in_GPa": 225}, "notes_on_the_results": {"notes": ["Elastic constants in GPa (atoms relaxed under strains of about 1%): C₁₁ = 292, C₁₂ = 112, C₄₄ = 85.9.", "A polycrystal, by Hill's mean: bulk modulus 172 GPa, shear modulus 87.6 GPa, Young's modulus 225 GPa, Poisson's ratio 0.28."], "on_the_method": {"caveats": ["D3's coefficients change steeply with this crystal's size, which may have given it a false cell, energy, modulus or magnetic order."]}}, "run_times": {"this_calculation": ["Our DFT code, revPBE+D3 relaxation in a fixed cell for the elastic constants, 3 runs (80 atoms, 3×3×3 k-mesh, spin-polarised): from 38 s (2 steps) to 4.7 min (6 steps) on 16 vCPUs, summing to 8.5 min."]}}